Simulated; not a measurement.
{"property": "capture of carriers at a defect's level", "host": "4H-SiC", "formula": "SiC", "space_group": "P6_3mc", "defect": "C on a site of Si next to an interstitial C", "symbol": "C_Si–C_i", "level": "(0/-1)", "lies_on": "the quasi-cubic site of Si", "series": ["Capture at the levels of C_Si–C_i in 4H-SiC", "Capture at the (0/-1) level of C_Si in 4H-SiC, alone and with a neighbouring defect", "Capture at the (0/-1) level of C_i in 4H-SiC, alone and with a neighbouring defect"], "method": "Every value is calculated by DFT, and not measured, in our plane-wave PAW DFT code. Each is under its method's name: the screened hybrid HSE06; DD-r²SCAN, which is r²SCAN with a share of 1/ε∞ = 0.151 of unscreened exact exchange; the middle-range hybrid HISS; or plain r²SCAN, whose gap is too narrow. The cell has 160 sites, on r²SCAN's lattice, with a shifted 2×2×2 k-mesh and smooth cutoffs centred on 390 eV (HSE06, DD-r²SCAN, HISS and r²SCAN). Each charge's start came from a search of many sites, shapes and spins in r²SCAN and HSE06, on an earlier build. HSE06 relaxed those starts. To find two states that a downhill path joins, one charge's structure is then given the other charge and relaxed. Each method relaxed both states at those spins, and followed each along the line through the minima, with closed shells kept unpolarised. Lower electronic states were searched for at both minima's structures, and not at the other points. The points take a looser SCF tolerance than the default, which moved a test's energy by under 0.2 meV. Where the carrier leaves its orbital on the defect, the difference of the two curves is extended as a straight line. Levels have Kumagai and Oba's correction (Phys. Rev. B 89, 195205), and count from that method's own band edges. The ions beyond the cell are added, as a second vibration that a point charge displaces, to the relaxation energies, Huang–Rhys factors, light, barriers and cross-sections. Cross-sections follow Alkauskas, Yan and Van de Walle (Phys. Rev. B 90, 075202), on each method's anharmonic curves. All take HSE06's electron–phonon coupling with the bands within 26 meV of the edge, uncorrected for the cell's charge, and a point charge's Sommerfeld factor at HSE06's harmonic mean mass. That analysis is by our own code. There is no spin–orbit coupling, dispersion term, vibrational entropy or narrowing of the gap by vibrations.", "lab_check": {"result": "This kind missed most of the marks that were set before it was compared with measurements. Only its levels passed. The figures are HSE06's, mostly for Si, Ge and GaN, and no gate oxide or silicon nitride was checked.", "levels": "Passed in HSE06 and DD-r²SCAN, and missed in the other two. 55 of 57 were found, and missed by 0.13 eV on average (10% of the gap), and by up to 0.67. DD-r²SCAN's missed by 0.13, HISS's by 0.18 and r²SCAN's by 0.28. Differences within a host missed by 0.14 eV, which is 90% of their mean size, though those over 0.2 eV had the right sign in 93% of pairs. The only three in oxides (Ga₂O₃ and ZnO) were all about 0.4 eV too shallow (34 to 71% of their depth). HSE06's gaps of GaN and AlN are 8% too narrow, and the other hybrids' 5 to 16% too wide. Oxides' gaps may be further off.", "relaxation_energies": "Missed. 20 were too large by 0.17 eV on average (53% of the measured mean), as an offset and not a factor, and the other hybrids' were larger still. In GaN about 0.07 eV of that comes from how the measured ones are defined. Changes within a host were good to 28%, and those over 0.1 eV had the right sign in 96% of pairs. Ten phonon energies were 37% too low, largely as they leave out the ions beyond the cell.", "light": "Missed. All 16 energies were too low, by 0.45 eV on average (17%; DD-r²SCAN's missed by 12% and HISS's by 11%) and by up to 1.3 in ZnO, though changes over 0.2 eV within a host all had the right sign. Ten widths in GaN were within 11% on average, but their order was unreliable.", "cross_sections": "Missed badly. 30 of 44 got a value. The 16 that release under three times their relaxation energy were off by a median factor of 10, and by up to 10⁵. The other 14 were off by a median factor of about 6,000, and by up to 10¹⁰ or more, nearly all too low, as were all 7 at attractive centres.", "barriers": "Missed. The cross-sections' own had a value for only 11, which missed by 0.02 eV on average, or as much as their size. Of the 16 classical barriers on the curves, 8 were under 0.1 eV, and the rest were 0.12 to 2.3 eV. So a high barrier or a small cross-section here doesn't show that the real capture is slow."}, "known_error": "A random sample, of 69 levels of 25 defects, was repeated in HSE06 in a cell about twice as large, at one k-point. In gaps over 2 eV the levels moved by 0.3% of the gap on average, the relaxation energies by 1.5% of their mean and the barriers by 5% of theirs. In narrower gaps those were 1.3%, 7% and 27%, the last mostly in a few cases. Cross-sections typically moved under twofold, but at worst by over 10⁵ (in Ge). By the later, fuller set of those repeats, about one in nine distances between the minima, and one in seven Huang–Rhys factors, moved by 10% or more. Searching 26 crossings in all coordinates changed their barriers by about 20% of their mean, and lowered 5 by over 0.1 eV. In a small cell, VASP's HSE06 repeated 172 sums of the two relaxation energies to 0.3% of their mean in the wider gaps, and to 0.5% in the narrower. In one more it ended in another electronic state, and was 55% higher. A barrier that rests on an extended curve is rough. Searching 61 defects again, with three times the random moves, found a lower state at 7 of their 183 stable charges (4%).", "definitions": "Q is the mass-weighted distance along the straight line from the higher charge's minimum (x = 0) to the lower's (x = 1). A charge's relaxation energy is its energy at the other's structure above its own minimum. Its phonon energy is from the cell's curvature along Q about that minimum, and its Huang–Rhys factor counts the phonons in its relaxation. A barrier on the curves is the least classical energy at which the two states meet, with the carrier at its band's edge. Tunnelling or a crossing off the line can make a real activation energy far lower, and a repulsive centre's field adds to it. Marcus's is (released − λ)²/4λ, for the mean relaxation energy λ, where the two are within twofold. A capture is inverted if it releases more than the final charge's relaxation energy. Light's energies are vertical ones, between the level and that band's edge. They're given where they lie in the gap and both charges keep the carrier on the defect, and don't show that it glows. A width is at half height, for a Gaussian. It takes one vibration along the line for all those in the cell, and so is narrower than they would give wherever soft and stiff ones both take part. A cross-section is for direct capture by many phonons alone, into one final structure, and is the coefficient over √(3kT/m), with the density-of-states mass. It leaves out capture through excited or hydrogen-like states, other vibrations, Auger capture and light, so a real one can be far larger. The carrier is taken to be in its band, though many oxides trap holes by themselves. A host's atom between the sites, with an empty site beside it, has sometimes just swung aside by about 1 Å, with its bonds whole. A small v is a vacancy.", "notes_with_values_in_HSE06_unless_they_name_another_method": ["Some of these results are doubtful; see the notes after them."], "band_gap_eV": {"HSE06": 3.14, "DD-r²SCAN": 3.5, "HISS": 3.68, "r²SCAN": 2.61}, "level_above_valence_band_eV": {"HSE06": 2.69, "DD-r²SCAN": 2.93, "HISS": 3.16, "r²SCAN": 2.33}, "distance_between_the_minima_u½Å": {"HSE06": 1.45, "DD-r²SCAN": 1.5, "HISS": 1.51, "r²SCAN": 1.44}, "longest_move_of_an_atom_Å": {"HSE06": 0.27, "DD-r²SCAN": 0.28, "HISS": 0.28, "r²SCAN": 0.27}, "part_of_each_relaxation_energy_from_ions_beyond_the_cell_eV": 0.09, "states": [{"charge": 0, "net_spin_μB": 0, "structure_in_HSE06": "One C lies 0.70 Å from a 4-fold site of Si, with 3 C at 1.41 to 1.52 Å. One C lies 0.72 Å from a 4-fold site of Si, with 3 C at 1.41 to 1.53 Å. Those two atoms are 1.41 Å apart.", "relaxation_energy_eV": {"HSE06": 0.93, "DD-r²SCAN": 1.01, "HISS": 1.07, "r²SCAN": 0.9}, "phonon_energy_meV": {"HSE06": 54, "DD-r²SCAN": 55, "HISS": 56, "r²SCAN": 54}, "Huang_Rhys_factor": {"HSE06": 16.0, "DD-r²SCAN": 17.0, "HISS": 18.0, "r²SCAN": 16.0}}, {"charge": -1, "net_spin_μB": 1, "structure_in_HSE06": "One C lies 0.81 Å from a 4-fold site of Si, with 3 C at 1.43 to 1.58 Å. One C lies 0.70 Å from a 4-fold site of Si, with 3 C at 1.43 to 1.54 Å. Those two atoms are 1.43 Å apart.", "relaxation_energy_eV": {"HSE06": 0.59, "DD-r²SCAN": 0.63, "HISS": 0.69, "r²SCAN": 0.53}, "phonon_energy_meV": {"HSE06": 53, "DD-r²SCAN": 54, "HISS": 56, "r²SCAN": 51}, "Huang_Rhys_factor": {"HSE06": 10.0, "DD-r²SCAN": 11.0, "HISS": 12.0, "r²SCAN": 9.3}}], "electron_capture": {"reaction": "C_Si–C_i(0) + e⁻ → C_Si–C_i(-1)", "centre": "neutral", "energy_released_eV": {"HSE06": 0.45, "DD-r²SCAN": 0.57, "HISS": 0.52, "r²SCAN": 0.28}, "barrier_on_the_curves_eV": {"HSE06": 0.01, "DD-r²SCAN": 0.0, "HISS": 0.02, "r²SCAN": 0.05}, "Marcus's_barrier_eV": {"HSE06": 0.03, "DD-r²SCAN": 0.02, "HISS": 0.04, "r²SCAN": 0.07}, "absorbed_light_that_frees_the_carrier_eV": {"HSE06": 1.39, "DD-r²SCAN": 1.58, "HISS": 1.59, "r²SCAN": 1.17}, "direct_multiphonon_cross_section_at_300_K_cm²": {"HSE06": 2.5e-14, "DD-r²SCAN": 3.8e-14, "HISS": 2.1e-14, "r²SCAN": 7.1e-15}, "its_range_among_the_hybrids_in_decades": 0.3, "in_HSE06": {"coupling_eV_per_u½Å": 0.095, "coupling_taken_at": "C_Si–C_i(-1)", "Sommerfeld_factor_at_300_K": 1.0, "coefficient_at_300_K_cm³_per_s": 5e-07, "cross_section_cm²": {"150 K": 3.9e-14, "450 K": 1.9e-14}, "its_activation_energy_near_300_K_eV": -0.02}}, "hole_capture": {"reaction": "C_Si–C_i(-1) + h⁺ → C_Si–C_i(0)", "centre": "attractive", "energy_released_eV": {"HSE06": 2.69, "DD-r²SCAN": 2.93, "HISS": 3.16, "r²SCAN": 2.33}, "barrier_rests_on_an_extended_curve_in": "HSE06, DD-r²SCAN, HISS and r²SCAN", "Marcus's_barrier_eV": {"HSE06": 1.22, "DD-r²SCAN": 1.35, "HISS": 1.47, "r²SCAN": 0.92}, "emitted_light_eV": {"HSE06": 1.75, "DD-r²SCAN": 1.92, "HISS": 2.09, "r²SCAN": 1.43}, "its_width_at_0_K_eV": {"HSE06": 0.61, "DD-r²SCAN": 0.64, "HISS": 0.67, "r²SCAN": 0.6}, "doubts_on_the_cross_section": "An attractive centre often captures much faster through its hydrogen-like states.", "direct_multiphonon_cross_section_at_300_K_cm²": {"HSE06": 4.9e-22, "DD-r²SCAN": 1.4e-22, "HISS": 3.6e-23, "r²SCAN": 2.4e-20}, "its_range_among_the_hybrids_in_decades": 1.1, "in_HSE06": {"coupling_eV_per_u½Å": 0.0024, "coupling_taken_at": "C_Si–C_i(0)", "Sommerfeld_factor_at_300_K": 13.0, "coefficient_at_300_K_cm³_per_s": 4.5e-15, "cross_section_cm²": {"150 K": 2.6e-22, "450 K": 1.8e-21}, "its_activation_energy_near_300_K_eV": 0.06}}, "agreement_between_methods": {"the_level_lies": {"in the gap's upper half": "HSE06, DD-r²SCAN, HISS and r²SCAN"}, "the_lower_barrier_on_the_curves_is": {"the electron's": "HSE06, DD-r²SCAN, HISS and r²SCAN"}, "the_electron's_capture_is": {"not inverted": "HSE06, DD-r²SCAN, HISS and r²SCAN"}, "the_hole's_capture_is": {"inverted": "HSE06, DD-r²SCAN, HISS and r²SCAN"}, "range_of_λ_among_the_hybrids_as_percent_of_its_mean": 15}, "atoms_in_HSE06": {"orbital_that_takes_the_carrier": "By Löwdin's projections at x = 0.5 and one k-point, which can make like atoms differ, it has 50% on C1 (mostly p), and 5% on the half of the atoms that is furthest from the defect.", "bonds_and_near_distances_that_change_most_Å_from_0_to_-1": ["Si2–C8 1.929 → 2.043", "C4–C1 1.520 → 1.581", "C5–C1 1.520 → 1.579", "C4–Si4 1.972 → 1.937", "Si1–C7 1.870 → 1.905", "C5–Si3 1.968 → 1.935"], "columns": "atom | place at x = 0, in Å from the defect's middle | move to x = 1, in Å | moments at x = 0 and 1, in μB | Bader charges likewise", "nearest_atoms": ["C1 | 0.00 0.59 -0.38 | 0.00 0.18 0.20 | 0.41 0.03 | -0.10 -0.31", "C2 | 0.00 -0.59 0.38 | 0.00 0.06 0.04 | -0.40 0.43 | -0.12 -0.13", "C3 | 0.00 -0.24 1.85 | 0.00 -0.06 0.05 | -0.01 0.05 | -2.05 -2.10", "C4 | -1.42 0.97 -0.78 | -0.03 -0.01 -0.01 | 0.01 0.04 | -2.04 -2.17", "C5 | 1.42 0.98 -0.77 | 0.03 -0.01 -0.01 | 0.01 0.04 | -2.04 -2.17", "C6 | -0.01 -1.84 -0.51 | 0.00 0.07 0.01 | -0.03 0.05 | -2.03 -2.07", "Si1 | -1.53 2.70 -0.09 | 0.02 -0.04 0.01 | 0.03 0.01 | 2.87 2.88", "Si2 | 0.00 1.66 2.37 | 0.00 -0.04 -0.15 | 0.01 0.02 | 2.79 2.74", "Si3 | 2.96 -0.01 -0.07 | -0.01 0.01 0.00 | 0.00 0.01 | 2.81 2.81", "Si4 | -2.97 -0.02 -0.07 | 0.01 0.01 0.00 | 0.00 0.01 | 2.81 2.81", "C7 | -3.08 3.55 -0.70 | 0.01 0.01 0.00 | 0.01 0.00 | -2.87 -2.87", "C8 | 0.00 1.71 4.30 | 0.00 0.00 -0.04 | 0.00 0.00 | -2.83 -2.80"]}, "curves_in_HSE06": {"columns": "x | Q in u½Å | the cell's energy in eV above its own minimum, of C_Si–C_i(0) | of C_Si–C_i(-1). Brackets mark a point that the curve leaves out, as one charge's electrons are changing their state there or before it, and a dash one that wasn't obtained.", "points": ["-1.81 | -2.63 | 2.626 | (3.298)", "-1.37 | -1.99 | 1.430 | (2.062)", "-0.91 | -1.33 | 0.609 | (1.202)", "-0.42 | -0.62 | 0.129 | 0.876", "0.00 | 0.00 | 0.000 | 0.497", "0.25 | 0.36 | 0.048 | 0.308", "0.50 | 0.73 | 0.198 | 0.150", "0.75 | 1.09 | 0.461 | 0.041", "1.00 | 1.45 | 0.843 | 0.000", "1.47 | 2.14 | (0.943) | 0.181", "1.84 | 2.68 | – | 0.627", "2.22 | 3.23 | – | 1.422", "2.60 | 3.78 | – | 2.630"]}, "host_crystal": {"primitive_cell_Å": ["3.0779 0.0000 0.0000", "-1.5390 2.6655 0.0000", "0.0000 0.0000 10.0772"], "supercell_matrix": [[0, 4, 0], [2, -1, -1], [-5, -2, 0]], "nearest_image_Å": 12.3, "means_over_directions_in_r²SCAN": {"optical_permittivity": 6.64, "static_permittivity": 10.0, "mean_longitudinal_optical_phonon_meV": 121}, "masses_of_one_band_and_valley_in_HSE06": {"electron": {"density_of_states": 0.35, "harmonic_mean": 0.34}, "hole": {"density_of_states": 1.6, "harmonic_mean": 0.68}}}, "notes_on_the_results": {"notes_with_values_in_HSE06_unless_they_name_another_method": ["In the search for starts C_Si–C_i(0) had another spin within 0.1 eV, so its spin is undecided.", "In r²SCAN the search's lowest C_Si–C_i(0) had a net spin of 2 μB, but that method's values here are at HSE06's spin.", "C_Si–C_i(0) has opposed moments, and may be a broken-symmetry stand-in for its true spin state.", "When the lowest C_Si–C_i(-1) was given a hole, it relaxed to a state 0.46 eV above the lowest C_Si–C_i(0)."]}, "run_times": ["HSE06 relaxation and search for lower electronic states in our DFT code, 4 runs (161 atoms): 21 to 32 s each on one H100.", "HSE06 in our DFT code: both charges' relaxations, the points of both curves, and the searches for lower electronic states (161 atoms): 231 s on one H100.", "HSE06 relaxation of the perfect supercell, and band edges in the primitive cell, in our DFT code (160 atoms): 12 s on one H200.", "HSE06 electron–phonon couplings with the band edges in our DFT code (161 atoms): 136 s on one H100.", "DD-r²SCAN in our DFT code: both charges' relaxations, the points of both curves, and the searches for lower electronic states (161 atoms): 291 s on one H100.", "DD-r²SCAN relaxation of the perfect supercell, and band edges in the primitive cell, in our DFT code (160 atoms): 15 s on one H100.", "HISS in our DFT code: both charges' relaxations, the points of both curves, and the searches for lower electronic states (161 atoms): 216 s on one H100.", "HISS relaxation of the perfect supercell, and band edges in the primitive cell, in our DFT code (160 atoms): 33 s on one H200.", "r²SCAN in our DFT code: both charges' relaxations, the points of both curves, and the searches for lower electronic states (161 atoms): 1,470 s on 32 vCPUs (AMD EPYC 9755).", "r²SCAN relaxation of the perfect supercell, and band edges in the primitive cell, in our DFT code (160 atoms): 17 s on 32 vCPUs (AMD EPYC)."]}